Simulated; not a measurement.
{"formula": "Ag2Cu2TeO6", "space_group": "C2/m", "property": "surface energy and band edges", "of": {"face": "(0 0 1)", "termination": "half a plane of Ag, with 2 O at 1.92 Å beneath it as cut"}, "method": {"name": "r²SCAN on a slab, with HSE06 for the band edges that are marked so", "program": "dft", "known_error": "Magnets with a gap are untested, and on ten faces of other crystals ionisation energies were on average 0.8 eV too low in r²SCAN and 0.4 eV off in HSE06, and up to 1.7 and 1.1 too low."}, "notes": ["The slab was started in the crystal's magnetic order, and no other was tried at the face.", "The moments are sizes, for each element's outermost atoms, however deep those lie. Each is within a sphere whose radius is about 0.4 of its atom's shortest bond, so a change in that bond at the face changes the value by that alone.", "The cut leaves half of one plane on each side, and a face that ends in a whole plane can have very different values.", "The slab's atoms weren't shaken in DFT, so any distortion that orders the orbitals at the face may have been missed. In our tests with a U on six faces whose ions have a choice of orbitals, shaking lowered two surface energies, by 12 and 23%.", "The slab is bare and stoichiometric. A learned potential (PET-OMat) chose its cut and starting positions, from which r²SCAN relaxed it, with its middle held. A reconstruction may have been missed.", "The values leave out spin–orbit coupling.", "The remaining notes are on the crystal's structure and ground state.", "r²SCAN binds monovalent Cu in oxides too weakly against divalent Cu and the metal, by about 0.1 eV for each Cu atom in our test against measurement. So it makes Cu₂O unstable against CuO and Cu, though the real one is stable.", "r²SCAN can choose the wrong magnetic order, or give one to a crystal that really has none."], "caution": "Some of these results are doubtful; see the notes after them.", "values": {"surface_energy_J_per_m2": 0.78, "ionisation_energy_eV": 3.95, "electron_affinity_eV": 2.96, "ionisation_energy_hse06_eV": 4.76, "electron_affinity_hse06_eV": 2.46, "gap_at_face_eV": 0.99, "tensile_surface_stress_averaged_over_directions_N_per_m": -0.4, "outer_atoms_move_out_from_slab_middle_A": {"Ag": -0.7}, "moment_within_spheres_of_topmost_atoms_μB": {"Cu": 0.65}, "their_moment_within_spheres_in_the_crystal_μB": {"Cu": 0.65}}, "structure": {"cell": {"a": 5.617, "b": 8.763, "c": 6.17, "beta": 83.73}, "sites": [["Ag", "4g", 0, 0.1716, 0], ["Cu", "4h", 0, 0.336, 0.5], ["Te", "2c", 0, 0, 0.5], ["O", "4i", 0.2973, 0, 0.6391], ["O", "8j", 0.1319, 0.1645, 0.3132]], "relaxed_in": "r²SCAN", "starting_structure": "a calculated one, made by putting other elements into a structure from the Materials Project or the Crystallography Open Database and relaxing it with the learned potential PET-OMat", "slab": {"atoms": 66, "thickness_A": 18.4, "surface_cell": {"a": 5.21, "b": 9.5, "gamma": 95.2}}}, "ground_state": {"method": "r²SCAN", "program": "dft", "energy_above_hull_meV_per_atom": 11, "magnetic_order": "antiferromagnetic"}, "notes_on_the_results": {"notes": ["Relaxing moves Ag atoms by up to 1.9 Å, so the values are of a face that has rearranged, and may no longer end as it was cut.", "The cut breaks 8.1 Ag–O (2.14 Å) bonds per nm², besides 12.2 Ag–Ag (3.01 to 3.13 Å) contacts, for the two new faces together.", "The remaining notes are on the crystal's structure and ground state.", "Without a U, the gap in r²SCAN of a compound with moments on an open d shell can be several times too narrow."]}, "run_times": {"this_property": ["The learned potential PET-OMat, first guess at the structure, which DFT may not use (22 atoms): 10 s on 4 vCPUs (Intel Xeon).", "The learned potential PET-OMat, screening and relaxations of candidate slabs, 4 runs: from 70 s (at most 96 atoms, 1 face) to 5.5 min (at most 171 atoms, 6 faces) on 16 vCPUs (Intel Xeon), summing to 12 min.", "r²SCAN relaxation in a fixed cell, 6 runs (spin-polarised, cell with vacuum): from 64 s (66 atoms, 6 k-points, 6 steps) to 3.1 min (110 atoms, 9 k-points, 4 steps) on 16 vCPUs (AMD EPYC), summing to 12 min.", "r²SCAN single point, 12 runs (spin-polarised): from 19 s (22 atoms, 108 k-points) to 4.0 min (110 atoms, 16 k-points, cell with vacuum) on 16 vCPUs (AMD EPYC), summing to 16 min.", "r²SCAN single point with band energies, 4 runs (spin-polarised): from 9 s (22 atoms, 24 k-points, bands at 1 k-point) to 8.7 min (110 atoms, 16 k-points, bands at 20 k-points, cell with vacuum) on 16 vCPUs (AMD EPYC), summing to 18 min.", "HSE06 single point with band energies (22 atoms, 24 k-points, bands at 3 k-points, spin-polarised): 52 s on 16 vCPUs (AMD EPYC).", "HSE06 single point, 3 runs (spin-polarised, cell with vacuum): from 3.8 min (44 atoms, 8 k-points) to 11 min (66 atoms, 6 k-points) on 16 vCPUs (AMD EPYC), summing to 26 min.", "Together these used 23 vCPU-hours.", "These runs were for 3 cuts of its faces together."]}}